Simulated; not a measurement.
{"formula": "Li2MgNpSe4", "space_group": "P2/m", "property": "magnetic ordering temperature, exchange couplings and magnons", "method": {"name": "r²SCAN fit to collinear orders' energies, with a classical Monte Carlo", "program": "The DFT code and UppASD 6.0.2", "known_error": "Our tests had too few crystals with such spins to give its error."}, "notes": ["The couplings are from the energies of collinear orders, with the relaxed crystal held. 20 runs were made, in cells of up to 32 atoms. The k-meshes have 18 to 36 points.", "The Curie–Weiss temperature is much rougher than an ordering temperature, and can have the wrong sign where couplings compete.", "With the same couplings, quantum spins S would have mean-field and Curie–Weiss temperatures (S + 1)/S times as large as these classical ones.", "The remaining notes are on the crystal's structure and ground state.", "A partly filled 5f shell has several states in r²SCAN, and a calculation can end in one that is up to 0.1 eV per atom above the lowest, with another gap and another ranking of the magnetic orders.", "The ground state's moments on neptunium are the spins alone, without the orbital moments that spin–orbit coupling brings. The real moments on neptunium, and their order, may be quite different, or they may vanish.", "r²SCAN puts the filled 5f levels of neptunium too high and the empty ones too low, so the real gap may be much wider than r²SCAN's.", "r²SCAN can choose the wrong magnetic order, or give one to a crystal that really has none."], "caution": "Some of these results are doubtful; see the notes after them.", "structure": {"cell": {"a": 6.808, "b": 4.032, "c": 6.831, "beta": 108.98}, "sites": [["Li", "1a", 0, 0, 0], ["Li", "1e", 0.5, 0.5, 0], ["Mg", "1f", 0, 0.5, 0.5], ["Np", "1g", 0.5, 0, 0.5], ["Se", "2m", 0.2412, 0, 0.7411], ["Se", "2n", 0.2466, 0.5, 0.2471]], "relaxed_in": "r²SCAN", "starting_structure": "a calculated one from the Alexandria database"}, "values": {"neel_temperature_K": null}, "ground_state": {"method": "r²SCAN", "program": "dft", "energy_above_hull_meV_per_atom": 5, "magnetic_order": "antiferromagnetic"}, "notes_on_the_results": {"notes": ["Because of the f moments of Np, none of the figures below is given as a value.", "They are fitted to E = −Σ J e·e over pairs of unit vectors, so a positive J favours parallel spins. There are 7 couplings, out to 8.1 Å, which take in those of longer bonds. Of the couplings, 2 are too small to tell from none, and taken as none. The fit misses the energies by 0.15 meV per spin, where those energies span 5.5 meV per spin. So large a misfit could hide weak couplings that matter, so the results are rough. The spins are Np 3.0 μB, by the orders' net moments. Spin–orbit coupling is left out, and the functional describes the f moments of Np badly, so what follows may be far from the truth.", "The chief couplings in meV, each with the first atom's number of such neighbours and how their spins lie: Np–Np +1.03 (2 at 4.03 Å, parallel), −0.52 (4 at 7.92 Å, opposed), −0.37 (2 at 7.92 Å, parallel), −0.32 (4 at 7.92 Å, opposed), −0.36 (2 at 8.06 Å, parallel).", "All of one atom's couplings add up to: Np +3.97 meV. In such a sum each counts as positive where it favours this order. In the model, parallel spins lie 3.4 meV per spin above this order, with the structure held.", "In the model this order is stable against every small turn, so no spiral, canting or other order lies lower.", "In a classical Monte Carlo (UppASD) it orders at 9.9 K, against 15 K in mean field. The Curie–Weiss temperature is −11 K for these classical spins.", "Magnons, by UppASD's linear spin-wave theory without anisotropy: their band is 5.0 meV wide, and long waves travel at 1.9 km/s in the fastest direction and 0.37 in the slowest."]}, "run_times": {"this_property": ["r²SCAN single point, 14 runs (16 atoms, spin-polarised): from 1.9 min (36 k-points) to 18 min (24 k-points) on 4 vCPUs (Intel Xeon), summing to 1.8 h.", "r²SCAN single point, 6 runs (32 atoms, 18 k-points, spin-polarised): 92 s to 10 min each on 16 vCPUs (Intel Xeon), summing to 34 min.", "UppASD, classical Heisenberg Monte Carlo temperature scan with the model's ground state and spin waves (2 spins and 14 couplings per cell, supercells of some thousands of spins): 20 s on 16 vCPUs (AMD EPYC).", "Together these used 16 vCPU-hours."]}}